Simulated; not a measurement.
{"formula": "Ba2MgSi2O7", "space_group": "P-42_1m", "property": "core-level binding energy in X-ray photoemission", "of": {"line": "O 1s"}, "method": {"name": "HSE06 without the valence electrons' spin–orbit coupling, with a core electron taken out of one atom in a supercell of 48 atoms, and the valence electrons relaxed (ΔSCF)", "program": "dft", "known_error": "In our tests without moments, this calculation in HSE06 missed 25 measured lines of B to Ti by 0.45 eV on average, mostly on the low side."}, "notes": ["The hole leaves the supercell charged. The DFT code adds 0.82 eV for its periodic images, with the electrons' permittivity of 2.8 to 2.9 that it gives in r²SCAN.", "Counted from the valence band's top, an energy tells as much of that top as of the atom's charge, and a spectrum that is counted from the Fermi level would lie higher.", "The sites of O are numbered as the structure lists them, and a value without a site is the mean over its atoms.", "The energies are the calculation's own, with no measured line to set their scale. In the supercell, the DFT code's search for a lower state of the electrons was off. Satellites, vibrations and surfaces are left out.", "The remaining notes are on the crystal's structure and ground state.", "The gap in r²SCAN is typically 20 to 30% too narrow, by our tests."], "structure": {"cell": {"a": 8.214, "c": 5.424}, "sites": [["Ba", "4e", 0.1648, 0.6648, 0.4899], ["Mg", "2a", 0, 0, 0], ["Si", "4e", 0.3629, 0.8629, 0.0448], ["O", "2c", 0, 0.5, 0.8616], ["O", "4e", 0.3593, 0.8593, 0.7487], ["O", "8f", 0.0778, 0.1944, 0.8226]], "relaxed_in": "r²SCAN", "starting_structure": "a calculated one from the Materials Project"}, "values": {"binding_energy_from_the_valence_band_top_eV": 526.87, "binding_energy_from_the_valence_band_top_by_site_eV": {"O1": 528.01, "O2": 526.44, "O3": 526.8}, "counted_from": "the valence band's top"}, "ground_state": {"method": "r²SCAN", "program": "dft", "energy_above_hull_meV_per_atom": 0, "magnetic_order": "none"}, "notes_on_the_results": {"notes": ["The same calculation in plain r²SCAN gives a mean of 528.36 eV. Part of that difference is the core's own, and alike in all of the element's crystals."]}, "run_times": {"this_property": ["HSE06 single point (24 atoms, 16 k-points): 17 s on 16 vCPUs (AMD EPYC).", "r²SCAN DFPT permittivity and Born charges with their ground state (24 atoms, 24 k-points, further k-points of its own for the field's response): 16 s on 16 vCPUs (AMD EPYC).", "pydefect, image-charge correction: 2 s on 4 vCPUs (Intel Xeon).", "HSE06 ΔSCF core-level binding energy from a ground state and a spin-polarised core-hole run, 2 runs (48 atoms, 2×2×2 k-mesh): 11 to 15 min each on 16 vCPUs (AMD EPYC).", "HSE06 ΔSCF core-level binding energy from a ground state and a spin-polarised core-hole run (48 atoms, 2×2×2 k-mesh): 7.8 min on 32 vCPUs (AMD EPYC).", "r²SCAN single point (24 atoms, 16 k-points): 6 s on 4 vCPUs (AMD EPYC).", "r²SCAN ΔSCF core-level binding energy from a ground state and a spin-polarised core-hole run, 3 runs (48 atoms, 2×2×2 k-mesh): 25 to 33 s each on 16 vCPUs (AMD EPYC), summing to 83 s.", "Together these used 12 vCPU-hours."]}}